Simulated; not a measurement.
{"formula": "KYHgS3", "space_group": "Cmcm", "property": "effective masses", "method": {"name": "r²SCAN+rVV10 without spin–orbit coupling or phonons, as the bare bands' conductivity masses, averaged over each edge's carriers at 300 K", "program": "The DFT code and BoltzTraP2 26.3.1", "known_error": "In our tests against HSE06 with spin–orbit coupling, r²SCAN's mean masses were 8% off for the electrons of 12 semiconductors and 13% off for the holes of nine, which were mostly too light."}, "notes": ["A carrier's mass is the harmonic mean over directions.", "The distance to the next band is the least at one k-point, among the states within 0.1 eV of the edge.", "Spin–orbit coupling on its heavy atoms can change the masses markedly.", "The remaining notes are on the crystal's structure and ground state.", "The gap in r²SCAN+rVV10 is typically 20 to 30% too narrow, by our tests."], "structure": {"cell": {"a": 4.077, "b": 14.09, "c": 10.627}, "sites": [["K", "4c", 0, 0.2633, 0.25], ["Y", "4a", 0, 0, 0], ["Hg", "4c", 0, 0.5557, 0.25], ["S", "4c", 0, 0.936, 0.25], ["S", "8f", 0, 0.3699, 0.5414]], "relaxed_in": "r²SCAN+rVV10", "starting_structure": "a calculated one from the Alexandria database"}, "values": {"electron_mass_mₑ": 0.37, "electron_masses_by_direction_mₑ": {"along c": 0.3, "along a": 0.33, "along b": 0.54}, "electron_density_of_states_mass_mₑ": 0.36, "effective_density_of_conduction_states_at_300_K_per_cm3": 5.4e+18, "conduction_bottom_at": "Γ", "distance_to_the_next_conduction_band_eV": 0.89, "hole_mass_mₑ": 1.2, "hole_masses_by_direction_mₑ": {"along b": 0.63, "along a": 1.8, "along c": 2.4}, "hole_density_of_states_mass_mₑ": 1.6, "effective_density_of_valence_states_at_300_K_per_cm3": 5.2e+19, "valence_top_at": "Γ", "distance_to_the_next_valence_band_eV": 0.0}, "ground_state": {"method": "r²SCAN+rVV10", "program": "dft", "energy_above_hull_meV_per_atom": 68, "magnetic_order": "none"}, "run_times": {"this_property": ["r²SCAN+rVV10 single point with band energies, 6 runs (12 atoms, 48 k-points): from 4 s (bands at 42 k-points) to 21 s (bands at 320 k-points) on 16 vCPUs, summing to 67 s.", "BoltzTraP2, band interpolation and Boltzmann transport (12 atoms, 5 bands, 605 irreducible k-points): 21 s on 4 vCPUs (Intel Xeon).", "Together these used 19 vCPU-minutes."]}}